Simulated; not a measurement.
{"formula": "La2YCu2Al7", "space_group": "R-3m", "property": "electric field gradients and quadrupole couplings", "method": {"name": "r²SCAN", "program": "dft", "known_error": "In our tests on 74 crystals, 83 quadrupole couplings of various elements lay typically 10% from the measured ones, and within 25% four times in five, though small ones can be far off."}, "notes": ["The gradients are for atoms at rest. Vzz is the tensor's principal value of largest size. A coupling is the size of eQVzz/h, for the isotope's tabulated quadrupole moment Q (Stone, IAEA, INDC(NDS)-0833, 2021). A site's number counts its element's sites in the structure's order.", "At La, Y, Al1 and Al2, a coarser mesh of k-points may change the gradient by up to a quarter, or by 0.04 × 10²¹ V/m² where it is small."], "structure": {"cell": {"a": 5.577, "c": 25.97}, "sites": [["La", "6c", 0, 0, 0.1428], ["Y", "3a", 0, 0, 0], ["Cu", "6c", 0, 0, 0.3354], ["Al", "3b", 0, 0, 0.5], ["Al", "18h", 0.1644, 0.8356, 0.2583]], "relaxed_in": "r²SCAN", "starting_structure": "a calculated one from the Open Quantum Materials Database"}, "values": {"sites": {"La": {"Vzz_1e21_V_per_m2": -4.7, "asymmetry": 0.0, "isotope": "139La", "quadrupole_coupling_size_MHz": 23.4, "highest_NQR_line_MHz": 5.02}, "Y": {"Vzz_1e21_V_per_m2": 2.69, "asymmetry": 0.0}, "Cu": {"Vzz_1e21_V_per_m2": -0.87, "asymmetry": 0.0, "Vzz_axis": "along c", "isotope": "63Cu", "quadrupole_coupling_size_MHz": 4.64, "highest_NQR_line_MHz": 2.32}, "Al1": {"Vzz_1e21_V_per_m2": 1.97, "asymmetry": 0.0, "isotope": "27Al", "quadrupole_coupling_size_MHz": 6.98, "highest_NQR_line_MHz": 2.1}, "Al2": {"Vzz_1e21_V_per_m2": 0.84, "asymmetry": 0.61, "isotope": "27Al", "quadrupole_coupling_size_MHz": 2.99, "highest_NQR_line_MHz": 0.844}}}, "ground_state": {"method": "r²SCAN", "program": "dft", "energy_above_hull_meV_per_atom": 35, "magnetic_order": "none"}, "notes_on_the_results": {"notes": ["By Löwdin's projections, Cu's d orbitals hold 9.72 electrons, and dxy + dx²−y² − (dxz + dyz)/2 − dz² is +0.05, with z along the axis of Vzz. These counts move charge from anions to cations, so they compare only between sites with like neighbours, and to about 0.03 electron. A positive imbalance makes Vzz more positive, but uneven p orbitals, which aren't counted, often outweigh it."]}, "run_times": {"this_property": ["r²SCAN single point with electric field gradients (12 atoms, 864 k-points): 18 s on 16 vCPUs (Intel Xeon).", "r²SCAN single point with electric field gradients (12 atoms, 392 k-points): 37 s on 4 vCPUs (Intel Xeon).", "r²SCAN single point (12 atoms, 392 k-points): 31 s on 4 vCPUs (Intel Xeon).", "Together these used 9.3 vCPU-minutes."]}}